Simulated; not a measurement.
{"formula": "La2Te4O11", "space_group": "C2/c", "property": "surface energy and band edges", "of": {"face": "(1 0 1)", "termination": "Te, with O at 0.20 Å beneath it as cut"}, "method": {"name": "r²SCAN on a slab, with HSE06 for the band edges that are marked so", "program": "dft", "known_error": "In our tests on ten faces, ionisation energies were on average 0.4 eV off in HSE06 and 0.8 in r²SCAN, and up to 1.1 and 1.7 too low (MgO), and seven faces' affinities 0.3 and 0.4 eV off on average, and up to 0.9 and 1.2; the surface energy is untested."}, "notes": ["The cut parts a slightly buckled plane of atoms, and a face that ends in the whole plane can have very different values.", "The cut breaks 6.4 La–O (2.63 to 2.69 Å) bonds per nm², for the two new faces together.", "The slab is bare and stoichiometric. A learned potential (PET-OMat) chose its cut and starting positions, from which r²SCAN relaxed it, with its middle held. A reconstruction may have been missed.", "The values leave out spin–orbit coupling.", "The remaining notes are on the crystal's structure and ground state.", "The gap in r²SCAN is typically 20 to 30% too narrow, by our tests."], "structure": {"cell": {"a": 12.864, "b": 5.318, "c": 16.556, "beta": 105.32}, "sites": [["La", "8f", 0.1184, 0.2453, 0.038], ["Te", "8f", 0.1177, 0.2278, 0.7019], ["Te", "8f", 0.1324, 0.2203, 0.3723], ["O", "4e", 0, 0.651, 0.25], ["O", "8f", 0.0261, 0.0968, 0.6026], ["O", "8f", 0.075, 0.3754, 0.4527], ["O", "8f", 0.1443, 0.4508, 0.1717], ["O", "8f", 0.2066, 0.0389, 0.9411], ["O", "8f", 0.2513, 0.4281, 0.3722]], "relaxed_in": "r²SCAN", "starting_structure": "a measured one from the Crystallography Open Database", "slab": {"atoms": 170, "thickness_A": 21.9, "surface_cell": {"a": 5.32, "b": 23.5, "gamma": 90.0}}}, "values": {"surface_energy_J_per_m2": 0.34, "ionisation_energy_eV": 5.8, "electron_affinity_eV": 1.93, "ionisation_energy_hse06_eV": 6.32, "electron_affinity_hse06_eV": 1.62, "gap_at_face_eV": 3.87, "tensile_surface_stress_averaged_over_directions_N_per_m": 0.2, "outer_atoms_move_out_from_slab_middle_A": {"Te": 0.02}}, "ground_state": {"method": "r²SCAN", "program": "dft", "energy_above_hull_meV_per_atom": 0, "magnetic_order": "none"}, "run_times": {"this_property": ["The learned potential PET-OMat, first guess at the structure, which DFT may not use (34 atoms): 12 s on 4 vCPUs (AMD EPYC).", "The learned potential PET-OMat, screening and relaxations of candidate slabs, 3 runs (at most 128 atoms): from 2.8 min (1 face) to 13 min (13 faces) on 16 vCPUs (AMD EPYC), summing to 20 min.", "r²SCAN relaxation in a fixed cell, 6 runs (cell with vacuum): from 57 s (68 atoms, 4 k-points, 9 steps) to 3.9 min (136 atoms, 8 k-points, 9 steps) on 16 vCPUs, summing to 10 min.", "r²SCAN single point, 11 runs: from 15 s (68 atoms, 3 k-points, cell with vacuum) to 2.8 min (136 atoms, 8 k-points, cell with vacuum) on 16 vCPUs, summing to 10 min.", "r²SCAN single point (34 atoms, 24 k-points): 20 s on 4 vCPUs (AMD EPYC).", "r²SCAN single point with band energies, 3 runs (cell with vacuum): from 3.8 min (102 atoms, 8 k-points, bands at 14 k-points) to 11 min (136 atoms, 8 k-points, bands at 18 k-points) on 16 vCPUs (Intel Xeon), summing to 21 min.", "r²SCAN single point with band energies, 2 runs (34 atoms, bands at 1 k-point): 17 s (12 k-points) and 18 s (15 k-points) on 4 vCPUs (Intel Xeon).", "HSE06 single point with band energies (34 atoms, 12 k-points, bands at 3 k-points): 70 s on 16 vCPUs (Intel Xeon).", "HSE06 single point, 3 runs (3 k-points, cell with vacuum): from 1.9 min (68 atoms) to 5.1 min (102 atoms) on 16 vCPUs (Intel Xeon), summing to 9.7 min.", "Together these used 19 vCPU-hours.", "These runs were for 3 cuts of its faces together."]}}